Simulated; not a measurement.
{"film": "amorphous In–Ga oxide (In:Ga = 3:1)", "defect": "an oxygen vacancy", "method": "Plane-wave PAW DFT in VASP 6.6.1, with the potentials In_d, Ga_d_GW, Zn, O and H, at 450 eV, in a periodic amorphous cell of about 72 metal atoms, made self-consistent at the one k-point (¼, ¼, ¼). Each run begins with a rough one in PBEsol, which in a charged cell gives a BRMIX warning, as it starts from neutral atoms. Every run is a single point at a structure that r²SCAN relaxed in our DFT code, in a cell that a learned potential had quenched. A defect's structure is a minimum from a search about one site. It needn't be the lowest there, nor its charge the stable one. The cell has one defect for about 100 O, and a uniform background cancels any charge. Its O are matched to the perfect film's by the least movement, which also names any vacant site, and a distance from the defect is from the nearest of that site and its H. r²SCAN and LAK are meta-GGAs, and HSE06 is a screened hybrid. A shift is a core electron's binding energy, as XPS sees it, less its element's mean in the perfect cell. An initial-state shift has no hole, and is that of the depth of r²SCAN's 1s level, for the metals too. A shift with the hole comes from the cost in total energy of taking an electron from one atom's O 1s, In 3d, Ga 2p or Zn 2p shell and out of the cell, while the valence electrons relax, without spin, and the atoms and the other core electrons are held. That cost less the 1s level's depth is set against its mean over eight O, or two atoms of that metal, drawn at random from the perfect cell, and the difference is added to the initial-state shift. A defect's cell is aligned with the perfect one on the levels of the half of the atoms that lie furthest from the defect. The atoms described are any hydroxyl's O, the nearest metal to any H on metal and, where electrons are trapped, the nearby metal or pair of metals whose spheres gain most s electrons in r²SCAN. Beside an H, those must also match the metals that hold the electrons in our DFT code. If that leaves no O or no metal, the most changed one is added, which is that within 4 Å whose 1s level the defect moves most, up or down. In, Ga and Zn count as bonded to O within 2.65, 2.35 and 2.5 Å, and to H within 2.45, 2.2 and 2.25, and H to O within 1.3.", "film's_making": "The film is modelled by 8 cubic, periodic and stoichiometric cells of 180 atoms, with no surface and no hydrogen of their own. A learned potential cooled each from a melt, at 10 K/ps from 1,900 to 700 K, at no pressure. r²SCAN relaxed the cells to zero pressure, though a cube keeps a shear stress of about 1 GPa, and aged them: it put a vacancy (neutral, and +2) or a proton at each O, or a hydride beside each metal atom, relaxed, undid that and relaxed again, and kept any form that was over 0.04 eV lower with no O–O or metal–metal bond. A wider search can still find lower ones. A sputtered or ALD film isn't made so, and its structure may differ.", "known_errors": "An initial-state shift can have the wrong sign beside a defect: in our first 450 or so defects, r²SCAN's hole added 0.4 to 1.0 eV at a hydroxyl, and took 0.3 to 1.0 eV from a metal with trapped electrons, 0.2 ± 0.1 from a hydride's metal and 0.1 ± 0.2 from an O beside a vacancy. Beside a charged defect that was alone, with no free carriers, the shifts would be roughly 0.2 eV higher for each positive charge and lower for each negative one, which can be 100% of them, and that isn't added. The few drawn atoms leave the zero of the shifts with a hole unsure by about 0.04 eV, or 8% of a shift of 0.5 eV. In five defects' cells, a cutoff of 600 eV or four k-points moved r²SCAN's shifts by at most 0.01 eV, or 2% of their mean size. Between gases, such shifts were within about 5% of those of PySCF with all electrons, though each metal had only two or three gases. No larger cell was tried, and no second code has repeated a film.", "lab_check": "Against hydroxyls' measured O 1s shifts in eight crystalline hydroxides and oxyhydroxides, r²SCAN's were 14% (0.16 eV) off on average, mostly too small, which passes our bar of 25%. LAK's and HSE06's were 12% off. In amorphous InGaZnO₄, ZnGa₂O₄ and ZnAl₂O₄, seven separations of O 1s from a metal's line, less the same in that metal's own oxide, were 92% (0.23 eV) off in r²SCAN, which misses that bar, though the sources themselves scatter by 0.1 to 0.3 eV. The shifts of metal–metal bonds in GaSe and InSe had the right sign and were 33% too small, but are too few for a test. No shift at a vacancy or a hydride was checked.", "series": "XPS shifts: oxygen vacancies in amorphous In–Ga oxide (In:Ga = 3:1)", "cell": {"name": "cell 7, site 162", "atoms_with_no_defect": "In54 Ga18 O108", "side_Å": 13.26, "film's_density_g/cm³": 6.51}, "charge": "+2", "metals_about_the_vacant_site_in_the_perfect_film": "In2Ga", "atoms_within_4_Å_of_the_defect_or_described_below,_by_their_numbers_in_this_cell,_xyz_in_Å": "the vacant site: 0.00 0.00 0.00; O 108: -0.70 1.09 1.09; Ga 58: -1.00 1.70 -0.62; In 48: 1.25 1.01 1.89; O 125: -1.39 0.77 -2.18; In 53: 1.04 -1.53 -1.99; O 72: -0.83 -2.42 -1.47; O 76: 2.54 -0.74 1.49; In 8: -2.47 -1.78 -0.29; O 95: 2.19 0.47 -2.21; O 178: -3.15 0.10 -0.10; O 164: 0.24 3.03 -0.93; In 25: -1.64 0.04 2.77; O 74: 0.57 -3.09 0.88; O 123: 0.39 -0.30 3.25; O 141: 2.69 1.85 0.71; O 103: -2.22 -1.81 1.75; Ga 65: 2.31 -2.56 0.79; O 102: 2.67 -2.26 -0.99; O 130: -2.58 2.78 -0.70", "about_this_form": ["A wider search in r²SCAN has since found a lower form at this site and charge."], "atoms": [{"line": "O 1s of atom 178", "is": "the most changed O within 4 Å", "neighbours_(and_how_many_O_each_metal_has)": "In at 2.02 Å (4 O), In at 2.10 Å (5 O), In at 2.12 Å (6 O)", "from_the_defect_Å": 3.16, "in_the_perfect_film": "In at 2.07 Å (4 O), Ga at 2.11 Å (6 O), In at 2.17 Å (6 O), In at 2.21 Å (5 O)", "moved_from_there_Å": 0.24, "initial-state_shift_in_r²SCAN_eV": -0.32, "of_which_the_change_from_the_perfect_film_eV": -0.73, "shift_with_the_hole_eV": {"r²SCAN": -0.37, "LAK": -0.38, "HSE06": -0.36}}, {"line": "In 3d of atom 53", "is": "the most changed metal within 4 Å", "neighbours": "O at 2.04, 2.05, 2.14 and 2.31 Å; nearest metal Ga at 3.09 Å", "from_the_defect_Å": 2.71, "in_the_perfect_film": "O at 2.11, 2.11, 2.12, 2.21 and 2.38 Å; nearest metal Ga at 3.12 Å", "moved_from_there_Å": 0.61, "initial-state_shift_in_r²SCAN_eV": 0.87, "of_which_the_change_from_the_perfect_film_eV": 0.69, "shift_with_the_hole_eV": {"r²SCAN": 0.73, "LAK": 0.75, "HSE06": 0.8}}], "other_atoms_within_4_Å": {"columns": "the atom (and its neighbours), its distance from the defect in Å, its initial-state shift in r²SCAN, and the change in that from the perfect film, in eV", "rows": ["O 108 (In2Ga, was In3Ga) 1.69 0.34 0.37", "Ga 58 (4 O, was 6 O) 2.07 0.11 0.09", "In 48 (5 O, was 6 O) 2.49 -0.15 0.05", "O 125 (In2Ga, was In3Ga) 2.70 -0.06 -0.04", "O 72 (In4) 2.95 0.35 0.22", "O 76 (In3Ga) 3.03 0.40 0.18", "In 8 (4 O) 3.06 0.08 -0.12", "O 95 (InGa2, was In2Ga2) 3.15 -0.04 -0.19", "O 164 (InGa2) 3.18 -0.03 0.12", "In 25 (6 O) 3.21 0.14 0.27", "O 74 (In2Ga) 3.26 -0.22 0.12", "O 123 (In3) 3.29 -0.45 0.11", "O 141 (In2Ga) 3.34 0.36 0.36", "O 103 (In4) 3.35 0.19 -0.05", "Ga 65 (4 O) 3.54 0.01 0.08", "O 102 (In2Ga) 3.64 0.21 0.28", "O 130 (In3Ga) 3.86 0.63 0.17"]}, "initial-state_shifts_in_r²SCAN_of_the_cell's_107_O": {"mean_change_from_the_perfect_film_of_the_13_within_4_Å_eV": 0.07, "greatest_eV": {"here": 0.91, "at_the_same_sites_in_the_perfect_film": 0.94}, "number_over_+0.8_eV": {"here": 2, "at_the_same_sites_in_the_perfect_film": 2}}, "rough_addition_to_the_shifts_beside_the_defect_if_it_were_alone,_with_no_background_or_free_carriers,_as_a_point_charge_in_the_film's_calculated_static_permittivity_eV": 0.34, "mean_seconds_for_one_hole_on_16_vCPUs,_with_the_last_two_starting_from_r²SCAN's_orbitals": {"the start in PBEsol": 242, "r²SCAN": 369, "LAK": 518, "HSE06": 2314}, "run_times": ["r²SCAN ground state, with core levels and field gradients, in VASP, 2 runs (179 to 180 atoms): 654 to 1,158 s each on 16 vCPUs (AMD EPYC, Intel Xeon).", "single points with a core hole in r²SCAN, then LAK, then HSE06, in VASP, 2 runs (179 atoms): 3,244 to 3,644 s each on 16 vCPUs (AMD EPYC, Intel Xeon).", "LAK ground state, with core levels and field gradients, in VASP (179 atoms): 892 s on 16 vCPUs (Intel Xeon).", "HSE06 ground state, with core levels and field gradients, in VASP (179 atoms): 2,982 s on 16 vCPUs (AMD EPYC)."]}